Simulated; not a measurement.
{"formula": "LaAu2ZnAl2", "space_group": "P-3m1", "property": "orbital make-up of the electronic states", "method": {"name": "r²SCAN, with Löwdin's projections of the states", "program": "our DFT code", "known_error": "In our tests on 61 crystals, our DFT code and VASP agreed within 0.05 eV on a centre and 1 point on a share nine times in ten, but another choice of orbitals often changes a share by 10 to 60% of itself, and typically moves a centre by 0.1 eV, or by 0.3 for an early metal's d and 0.7 for a metal's p."}, "notes": ["Our DFT code projects the states on free atoms' orbitals, made orthogonal by Löwdin's method, and our own script averages over energy, so counts and shares are approximate.", "A shell's centre is the mean energy of the middle 80% of its filled states, over all its element's atoms, and its marks are the means around their 10% and 90% points. Its count includes its share of the bonds, so a formally empty shell has one too.", "In our tests against measurement (in arXiv:1505.05245 and arXiv:2007.11150), r²SCAN put the d states of Zn and Cd 1.6 to 3.2 eV too high.", "Energies are from the Fermi level, and states are counted down to −12 eV, or −17 for La 5d, Zn 3d and Al 3p. A shell may have gaps between its marks, so its centre is a mean and needn't be a level. Weight in a distant band can pull a mark far out, and the centre too.", "Densities of states are of both spins, and are converged to about 5%, except beside narrow peaks and in dips. Those at the Fermi level are averaged over about 0.1 eV, so beside a steep edge they take in its tail.", "The rest of the states lies in shells that aren't named, such as most elements' outer s, or in no orbital, as between the atoms. Most metals' empty p shells aren't projected on, so their neighbours' counts and shares take in part of that weight.", "The d shell of La is wide enough to take in part of the neighbours' states, so its weight in the filled states and at the Fermi level can be too high.", "The f shell of La is empty in the free atom, so its count is mixed in from other states, and its weight in the filled states and at the Fermi level depends much on the projection.", "These states are calculated without spin–orbit coupling, which would split Au 5d."], "values": {"filled_shells": {"La 5d": {"electrons_per_atom": 2.2, "centre_eV": -2.18, "lower_mark_eV": -6.2, "upper_mark_eV": -0.2}, "La 4f": {"electrons_per_atom": 0.1, "centre_eV": -2.07, "lower_mark_eV": -5.7, "upper_mark_eV": -0.2}, "Au 5d": {"electrons_per_atom": 9.6, "centre_eV": -5.6, "lower_mark_eV": -6.7, "upper_mark_eV": -4.5}, "Zn 3d": {"electrons_per_atom": 10.0, "centre_eV": -7.94, "lower_mark_eV": -8.2, "upper_mark_eV": -7.2}, "Al 3p": {"electrons_per_atom": 2.6, "centre_eV": -3.41, "lower_mark_eV": -7.8, "upper_mark_eV": -0.5}}, "states_at_the_fermi_level_per_eV_per_atom": 0.51, "mean_states_per_eV_per_atom_in_ranges_from_the_fermi_level": {"−1.5 to 0 eV": 0.43, "−0.3 to 0 eV": 0.47, "0 to 0.3 eV": 0.47, "0 to 1.5 eV": 0.41}, "shares_at_the_fermi_level_percent": {"La 5d": 44, "Al 3p": 30, "Au 5d": 7, "La 4f": 3, "the rest": 16}, "states_at_the_fermi_level_per_eV_per_atom_of_its_element": {"La 5d": 1.34, "La 4f": 0.078, "Au 5d": 0.11, "Zn 3d": 0.011, "Al 3p": 0.45}}, "structure": {"cell": {"a": 4.398, "c": 7.206}, "sites": [["La", "1a", 0, 0, 0], ["Au", "2d", "1/3", "2/3", 0.2935], ["Zn", "1b", 0, 0, 0.5], ["Al", "2d", "1/3", "2/3", 0.6752]], "relaxed_in": "r²SCAN", "starting_structure": "a calculated one from the Alexandria database"}, "ground_state": {"method": "r²SCAN", "program": "our DFT code", "energy_above_hull_meV_per_atom": 104, "magnetic_order": "none"}, "notes_on_the_results": {"notes": ["Within 1.5 eV of the Fermi level the density of states, per eV and atom and averaged over about 0.1 eV, is highest (0.56) at +1.05 eV. Within 1.5 eV of the Fermi level it is lowest (0.28) at −1.45 eV."]}, "run_times": {"this_property": ["Our DFT code, r²SCAN single point with density of states (6 atoms, 405 k-points, 2,601-point k-mesh for the density of states): 24 s on 4 vCPUs (AMD EPYC)."]}}